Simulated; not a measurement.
{"formula": "Tl2YPuS4", "space_group": "P2/m", "property": "orbital make-up of the electronic states", "method": {"name": "r²SCAN+rVV10, with Löwdin's projections of the states", "program": "our DFT code", "known_error": "In our tests on 61 crystals, our DFT code and VASP agreed within 0.05 eV on a centre and 1 point on a share nine times in ten, but another choice of orbitals often changes a share by 10 to 60% of itself, and typically moves a centre by 0.1 eV, or by 0.3 for an early metal's d and 0.7 for a metal's p."}, "notes": ["Our DFT code projects the states on free atoms' orbitals, made orthogonal by Löwdin's method, and our own script averages over energy, so counts and shares are approximate.", "A shell's centre is the mean energy of the middle 80% of its filled states, over all its element's atoms, and its marks are the means around their 10% and 90% points. Its count includes its share of the bonds, so a formally empty shell has one too.", "Energies are from the valence-band top, and states are counted down to −12 eV, or −17 for Tl 6s, Tl 6p, Y 4d, Pu 6d and S 3p. A shell may have gaps between its marks, so its centre is a mean and needn't be a level. Weight in a distant band can pull a mark far out, and the centre too.", "In reality the 5f states of Pu are much changed by spin–orbit coupling and by correlation, which are left out, so their figures are only a rough guide.", "The shares of the highest filled and the lowest empty state are means over any states that are degenerate with them. Those within 0.3 eV can differ, since a flatter band nearby can outweigh that state.", "The rest of the states lies in shells that aren't named, such as most elements' outer s, or in no orbital, as between the atoms. Most metals' empty p shells aren't projected on, so their neighbours' counts and shares take in part of that weight.", "The d shells of Y and Pu are wide enough to take in part of the neighbours' states, so their weight in the filled states can be too high.", "These states are calculated without spin–orbit coupling, which would split Tl 6p.", "The remaining notes are on the crystal's structure and ground state.", "A partly filled 5f shell has several states in r²SCAN, and a calculation can end in one that is up to 0.1 eV per atom above the lowest, with another gap and another ranking of the magnetic orders.", "r²SCAN puts the filled 5f levels of plutonium too high and the empty ones too low, so the real gap may be much wider than r²SCAN's.", "With spin–orbit coupling a gap in r²SCAN+rVV10 is usually too narrow, so it needn't be nearer the real one than the gap without.", "r²SCAN+rVV10 can choose the wrong magnetic order, or give one to a crystal that really has none."], "caution": "The crystal's structure or ground state is in some doubt; see the notes after the results.", "values": {"filled_shells": {"Tl 6s": {"electrons_per_atom": 1.9, "centre_eV": -4.83, "lower_mark_eV": -6.4, "upper_mark_eV": -1.7}, "Tl 6p": {"electrons_per_atom": 0.9, "centre_eV": null, "lower_mark_eV": null, "upper_mark_eV": -2.4}, "Y 4d": {"electrons_per_atom": 1.7, "centre_eV": null, "lower_mark_eV": null, "upper_mark_eV": -1.8}, "Pu 6d": {"electrons_per_atom": 2.0, "centre_eV": null, "lower_mark_eV": null, "upper_mark_eV": -2.1}, "Pu 5f": {"electrons_per_atom": 5.3, "centre_eV": -0.59, "lower_mark_eV": -2.1, "upper_mark_eV": 0.0}, "S 3p": {"electrons_per_atom": 4.6, "centre_eV": -2.88, "lower_mark_eV": -4.5, "upper_mark_eV": -1.7}}, "shares_within_0.3_eV_of_the_valence_band_top_percent": {"Pu 5f": 92, "S 3p": 6, "Y 4d": 1, "Tl 6p": 1, "the rest": 1}, "shares_within_0.3_eV_of_the_conduction_band_bottom_percent": {"Pu 5f": 84, "S 3p": 7, "Tl 6p": 3, "Y 4d": 2, "Pu 6d": 1, "the rest": 2}, "shares_of_the_highest_filled_state_percent": {"Pu 5f": 93, "S 3p": 6, "the rest": 1}, "shares_of_the_lowest_empty_state_percent": {"Pu 5f": 85, "Tl 6p": 4, "S 3p": 4, "Y 4d": 3, "Pu 6d": 2, "the rest": 2}}, "structure": {"cell": {"a": 7.042, "b": 4.04, "c": 7.765, "beta": 107.4}, "sites": [["Tl", "1a", 0, 0, 0], ["Tl", "1e", 0.5, 0.5, 0], ["Y", "1f", 0, 0.5, 0.5], ["Pu", "1g", 0.5, 0, 0.5], ["S", "2m", 0.2287, 0, 0.7004], ["S", "2n", 0.2611, 0.5, 0.2983]], "relaxed_in": "r²SCAN+rVV10", "starting_structure": "a calculated one from the Alexandria database"}, "ground_state": {"method": "r²SCAN+rVV10", "program": "our DFT code", "energy_above_hull_meV_per_atom": 1, "magnetic_order": "antiferromagnetic"}, "notes_on_the_results": {"notes": ["Part of Tl 6p lies far down, among the s bands, which pull its lower mark down to −12.7 eV, and can pull its centre too, which comes out at −4.97 eV, so neither is given as a value.", "Part of Y 4d lies far down, among the s bands, which pull its lower mark down to −12.1 eV, and can pull its centre too, which comes out at −4.03 eV, so neither is given as a value.", "Part of Pu 6d lies far down, among the s bands, which pull its lower mark down to −12.8 eV, and can pull its centre too, which comes out at −5.21 eV, so neither is given as a value.", "The remaining notes are on the crystal's structure and ground state.", "The ground state's moments on plutonium are the spins alone, without the orbital moments that spin–orbit coupling brings. The real moments on plutonium, and their order, may be quite different, or they may vanish."]}, "run_times": {"this_property": ["Our DFT code, r²SCAN+rVV10 single point with density of states (16 atoms, 100 k-points, 648-point k-mesh for the density of states, spin-polarised): 3.2 min on 16 vCPUs (Intel Xeon)."]}}